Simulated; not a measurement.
{"formula": "C15H12F3N3", "space_group": "P-1", "property": "relaxed structure and formation energy", "method": {"name": "r²SCAN+rVV10", "program": "dft", "known_error": "On molecular and organic crystals with hydrogen in our tests, none with a Hubbard U, it put 14 formation energies 0.1 eV per atom below their measured enthalpies, and made volumes 5% too small, on average. Its competing phases and elements may have used any of our builds. Put on one zero, their energies agreed within 0.13 meV per atom in nine of ten, but about one magnetic run in fifty ended in another state."}, "notes": ["The hull is built from a list of measured and predicted phases of these elements, in the same method. Most of those were relaxed by a learned potential and then loosely by DFT, which in a few left the potential's cell as it was.", "The formation energy leaves out zero-point energy, which matters with so much hydrogen.", "The cohesive energy is relative to free atoms, and not to free molecules.", "An organic compound can lie far above the hull and still keep, since its bonds change only over high barriers.", "The groups are judged by their atoms' distances, and leave out bonds to metals.", "A label such as C1 counts that element's sites, in the structure's order.", "The formation energy is relative to graphite, H₂ molecules, N₂ molecules and F₂ molecules.", "Our list of phases has no other structure of this formula, so none was compared.", "In a crystal of molecules, the gap in r²SCAN+rVV10 was typically 35 to 45% narrower than by G₀W₀ in our tests."], "values": {"formation_energy_eV_per_atom": -0.213, "energy_above_hull_meV_per_atom": 312, "cohesive_energy_eV_per_atom": 5.08, "band_gap_eV": 2.49, "gap_is_direct": false, "least_direct_gap_eV": 2.5, "density_g_per_cm3": 1.57, "volume_Å3_per_atom": 9.35, "magnetic_order": "none", "covalent_groups_of_non_metals_per_formula_unit": {"C15H12F3N3": 1}, "dimensions_of_bonding": 0, "is_polar": false, "nearest_neighbours_Å": {"C–H": 1.08, "C–N": 1.33, "C–F": 1.34, "N–N": 1.34, "C–C": 1.36}, "neighbours": {"C1": "3 F (1 at 1.34 and 2 at 1.35 Å) and 1 C at 1.50 Å", "C2, C3 and C12": "1 N at 1.33 to 1.35 Å and 2 C at 1.36 to 1.50 Å", "C4, C6, C10, C11, C13 and C15": "1 H at 1.08 to 1.09 Å and 2 C at 1.36 to 1.43 Å (C–C–C 105 to 122°)", "C5 and C8": "3 H at 1.09 Å and 1 C at 1.49 Å", "C7 and C14": "3 C at 1.40 to 1.49 Å", "C9": "2 N at 1.34 and 1.41 Å and 1 C at 1.39 Å", "H1, H2, H3, H4, H5, H6, H7, H8, H9, H10, H11 and H12": "1 C at 1.08 to 1.09 Å", "N1": "2 C at 1.33 and 1.34 Å (119° apart)", "N2": "1 N at 1.34 Å and 2 C at 1.35 and 1.41 Å", "N3": "1 N at 1.34 Å and 1 C at 1.35 Å (N–N–C 104°)", "F1, F2 and F3": "1 C at 1.34 to 1.35 Å"}, "lowest_mixture_of_other_formulas": [{"formula": "NH4F", "space_group": "P-43m", "share_of_atoms": 0.545, "formation_energy_eV_per_atom": -0.962, "structure_is_from": "our own calculations"}, {"formula": "C", "share_of_atoms": 0.455}], "energy_above_that_mixture_meV_per_atom": 312}, "structure": {"cell": {"a": 4.668, "b": 10.914, "c": 13.532, "alpha": 111.98, "beta": 95.39, "gamma": 101.11}, "sites": [["C", "2i", 0.02, 0.0544, 0.3722], ["C", "2i", 0.0312, 0.0931, 0.7018], ["C", "2i", 0.0546, 0.6823, 0.2455], ["C", "2i", 0.1165, 0.8214, 0.3199], ["C", "2i", 0.2167, 0.8732, 0.0156], ["C", "2i", 0.2234, 0.4664, 0.186], ["C", "2i", 0.2219, 0.5914, 0.2674], ["C", "2i", 0.2652, 0.6686, 0.6676], ["C", "2i", 0.2939, 0.2818, 0.8644], ["C", "2i", 0.3857, 0.3827, 0.2077], ["C", "2i", 0.389, 0.6289, 0.3703], ["C", "2i", 0.4303, 0.8307, 0.077], ["C", "2i", 0.4453, 0.4542, 0.6092], ["C", "2i", 0.4446, 0.5795, 0.6901], ["C", "2i", 0.4851, 0.7014, 0.052], ["H", "2i", -0.0102, 0.8153, 1.0058], ["H", "2i", 0.0308, 0.6305, 0.6676], ["H", "2i", 0.1002, 0.4371, 0.1053], ["H", "2i", 0.2283, 0.9813, 0.0589], ["H", "2i", 0.2821, 0.862, 0.3926], ["H", "2i", 0.2623, 0.8561, 0.9343], ["H", "2i", 0.337, 0.7734, 0.7278], ["H", "2i", 0.3165, 0.4223, 0.5288], ["H", "2i", 0.2795, 0.6694, 0.5877], ["H", "2i", 0.3837, 0.2858, 0.1438], ["H", "2i", 0.3806, 0.6071, 0.9833], ["H", "2i", 0.3872, 0.7228, 0.4362], ["N", "2i", 0.1474, 0.3663, 0.8443], ["N", "2i", 0.2349, 0.1431, 0.7941], ["N", "2i", 0.3996, 0.0744, 0.8294], ["F", "2i", 0.1312, 0.138, 0.3264], ["F", "2i", 0.2127, 0.0843, 0.4632], ["F", "2i", 0.2326, 0.9156, 0.5969]], "relaxed_in": "r²SCAN+rVV10", "before_relaxation": {"source": "a measured one from the Crystallography Open Database", "space_group": "P-1", "cell": {"a": 4.872, "b": 11.265, "c": 13.558, "alpha": 110.22, "beta": 96.81, "gamma": 99.83}, "sites": [["C", "2i", 0.0064, 0.0448, 0.3532], ["C", "2i", 0.0385, 0.0968, 0.7126], ["C", "2i", 0.0595, 0.6904, 0.2446], ["C", "2i", 0.113, 0.8247, 0.3132], ["C", "2i", 0.2119, 0.8562, 0.0017], ["C", "2i", 0.2277, 0.4848, 0.195], ["C", "2i", 0.2301, 0.6052, 0.2709], ["C", "2i", 0.2671, 0.6463, 0.6572], ["C", "2i", 0.2918, 0.2808, 0.8676], ["C", "2i", 0.388, 0.4051, 0.219], ["C", "2i", 0.4029, 0.6426, 0.3708], ["C", "2i", 0.4275, 0.8198, 0.0676], ["C", "2i", 0.4355, 0.4374, 0.6065], ["C", "2i", 0.4408, 0.5582, 0.6814], ["C", "2i", 0.4919, 0.6999, 0.0497], ["H", "2i", 0.0262, 0.8064, 0.9964], ["H", "2i", 0.0697, 0.6033, 0.6381], ["H", "2i", 0.1165, 0.4575, 0.1271], ["H", "2i", 0.2172, 0.9471, 0.0353], ["H", "2i", 0.2514, 0.8577, 0.3753], ["H", "2i", 0.2543, 0.8385, 0.9314], ["H", "2i", 0.2969, 0.7246, 0.7193], ["H", "2i", 0.3204, 0.4094, 0.5392], ["H", "2i", 0.3237, 0.6673, 0.5986], ["H", "2i", 0.381, 0.3245, 0.1668], ["H", "2i", 0.4061, 0.622, 0.9932], ["H", "2i", 0.4097, 0.723, 0.4233], ["N", "2i", 0.1395, 0.3594, 0.8423], ["N", "2i", 0.2415, 0.1489, 0.803], ["N", "2i", 0.4126, 0.0858, 0.8428], ["F", "2i", 0.0852, 0.1191, 0.2993], ["F", "2i", 0.2076, 0.0799, 0.4394], ["F", "2i", 0.2264, 0.9253, 0.6122]]}}, "measured": ["Measured at an unlisted temperature: a = 4.872 Å, b = 11.265 Å, c = 13.558 Å, α = 110.22°, β = 96.81° and γ = 99.83° (Acta Crystallographica E, 2008; COD 2217374). The relaxed volume is 8.7% smaller. In the measured cell, the relaxed fractional coordinates put the farthest atom 0.52 Å from its measured place."], "notes_on_the_results": {"notes": ["DFT reaches this structure both by itself and after a learned potential has taken the relaxation's first steps. No distortion of lower symmetry was looked for, except any that an order of spins or orbitals brings, so the crystal may be unstable against one.", "Its volume ends 9% smaller than in the measured structure from which it began. The calculation leaves out thermal and zero-point expansion.", "The strongest bonds, judged by their lengths, form separate C₁₅H₁₂N₃F₃ groups, and the shortest contact between those is H–H at 2.30 Å. Between atoms other than H it is F–F at 2.79 Å.", "The NH₄F in the mixture lies 11 meV per atom below a measured form, which is in space group P6_3mc (COD 2107259).", "No moments survive from a start with parallel spins.", "The band gap is indirect, from the zone-boundary point k = (0.5, 0, 0) to the zone-boundary point k = (0.5, 0, −0.5). At their nearest, the two edges' k-points lie 0.25 Å⁻¹ apart. The least direct gap lies at a point near k = (0.5, 0, −0.28). Here k is in the reciprocal axes of the conventional cell."]}, "run_times": {"relaxation_and_ground_state": ["The learned potential PET-MAD, first guess at the structure, which DFT may not use (66 atoms): 69 s on 4 vCPUs (AMD EPYC).", "r²SCAN+rVV10 single point, 2 runs (66 atoms, 16 k-points, spin-polarised): 10 s each on 16 vCPUs (AMD EPYC).", "r²SCAN+rVV10 relaxation, 5 runs (66 atoms): from 19 s (12 k-points, 11 steps) to 39 s (16 k-points, 9 steps) on 16 vCPUs, summing to 2.3 min.", "r²SCAN+rVV10 single point with band energies, 3 runs (66 atoms, 16 k-points): from 20 s (bands at 102 k-points) to 21 s (bands at 89 k-points) on 16 vCPUs, summing to 61 s.", "Together these used 63 vCPU-minutes."]}}